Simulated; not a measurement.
{"formula": "Cs2YPuO6", "space_group": "Fm-3m", "property": "refractive index and optical absorption", "method": {"name": "r²SCAN by independent particles, moved to HSE06's gap, without excitons, local fields, phonons or spin–orbit coupling", "program": "dft", "known_error": "We have no test on magnets, and in our tests on 54 other crystals with direct gaps over 1.2 eV, it missed the refractive index measured below the gap by 3% on average."}, "notes": ["In a magnet one shift for all transitions is crude, and those within an ion's own shell, which colour many such crystals, are missing. Its magnetic order, with its orbitals, has less symmetry than the given structure, and so adds to any difference between polarisations. Domains, or warmth, would average that part out. With Pu, spin–orbit coupling could lower the edge by anything from almost nothing to about 1.2 eV, and no value from this spectrum is corrected for that. If p, d or f levels of Pu form a band edge, spin–orbit coupling mixes them, which can brighten a weak or forbidden transition, though not one that parity forbids. r²SCAN misplaces the f levels of Pu, so the transitions from or to them are unreliable.", "Spin–orbit coupling, which is left out, splits a partly filled f shell, and may change the gap and this spectrum markedly.", "The onsets share the error of HSE06's gap. We have no test on such magnets, and in our tests on four magnetic dioxides of actinides HSE06 missed the measured gap by 0.3 eV on average.", "The remaining notes are on the crystal's structure and ground state.", "A partly filled 5f shell has several states in r²SCAN, and a calculation can end in one that is up to 0.1 eV per atom above the lowest, with another gap and another ranking of the magnetic orders.", "r²SCAN puts the filled 5f levels of plutonium too high and the empty ones too low, so the real gap may be much wider than r²SCAN's, as it was by 1.5 to 2 eV in our tests of three dioxides.", "With spin–orbit coupling a gap in r²SCAN is usually too narrow, so it needn't be nearer the real one than the gap without.", "r²SCAN can choose the wrong magnetic order, or give one to a crystal that really has none."], "caution": "Some of these results are doubtful; see the notes after them.", "values": {"refractive_index_at_long_wavelengths": 2.22, "electronic_permittivity": 4.94, "refractive_index_at_589_nm": 2.39, "abbe_number": 7.2, "onset_of_direct_absorption_at_1_per_μm_eV": 2.92, "onset_above_band_gap_eV": 0.02, "onset_of_direct_absorption_at_10_per_μm_eV": 2.97, "direct_absorption_at_589_nm_per_μm": 0, "efficiency_of_an_ideal_solar_cell_0.5_μm_thick_by_direct_absorption_percent": 5.5}, "structure": {"cell": {"a": 8.719}, "sites": [["Cs", "8c", 0.25, 0.25, 0.25], ["Y", "4a", 0, 0, 0], ["Pu", "4b", 0.5, 0.5, 0.5], ["O", "24e", 0.2674, 0, 0]], "relaxed_in": "r²SCAN", "starting_structure": "a calculated one from the Alexandria database"}, "ground_state": {"method": "r²SCAN", "program": "dft", "energy_above_hull_meV_per_atom": 55, "magnetic_order": "antiferromagnetic"}, "notes_on_the_results": {"notes": ["Every transition is moved up by 0.97 eV, which makes the least direct gap 2.92 eV, as in HSE06. That is also its band gap, to within 0.02 eV.", "The transition across r²SCAN's least direct gap is weak: its Kane energy 2|p|²/m is 0.01 eV, as a mean over polarisations. The first transition at that point whose mean Kane energy is 1 eV or more lies 2.88 eV higher. But absorption is strong just above that gap, so the transition across the least direct gap doesn't describe the edge.", "Up to 10 eV, the mean ε₂, smoothed by 0.1 eV, has 6 peaks, of which the lowest in energy and the most prominent are 5.2 at 3.3 eV, 4.8 at 5.7 eV, 5.6 at 7.0 eV and 4.4 at 8.0 eV.", "Sunlight (AM1.5G) offers 2.4 mA/cm² above the band gap of 2.90 eV, of which a film 500 nm thick on a mirror, with no reflection at its front, absorbs 2.3. With only the radiative loss of a perfect absorber with that gap, a film's efficiency would be 5.5%.", "The order of its spins splits polarisations that the given structure makes alike, so the spread of the onsets is unsure, and the birefringence may owe something to that order.", "The remaining notes are on the crystal's structure and ground state.", "The ground state's moments on plutonium are the spins alone, without the orbital moments that spin–orbit coupling brings. The real moments on plutonium, and their order, may be quite different, or they may vanish."]}, "run_times": {"this_property": ["HSE06 single point with band energies (20 atoms, 25 k-points, bands at 5 k-points, spin-polarised): 5.4 min on 16 vCPUs (Intel Xeon).", "PBEsol+U single point, 2 runs (20 atoms, 16 k-points, spin-polarised): 15 to 17 s each on 4 vCPUs (Intel Xeon).", "PBEsol+U search for the lowest filling of the orbitals (20 atoms, 16 k-points, spin-polarised, light settings): 38 s on 4 vCPUs (Intel Xeon).", "HSE06 single point (20 atoms, 25 k-points, spin-polarised): 4.3 min on 16 vCPUs (Intel Xeon).", "r²SCAN single point with independent-particle optics, 2 runs (20 atoms, 108 k-points, spin-polarised): 24 s (1 k-point for the optics, 65 empty bands) and 7.7 min (102 empty bands, k·p interpolation between the k-points) on 16 vCPUs.", "Together these used 4.8 vCPU-hours."]}}